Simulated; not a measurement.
{"formula": "Ho3CuSiS7", "space_group": "P6_3", "property": "electronic permittivity and Born charges", "method": {"name": "HSE06 perturbation theory, with the ions held, on the structure from r²SCAN", "program": "our DFT code", "known_error": "In our tests of HSE06 on 19 crystals without moments, the electronic permittivity was typically 2% from the measured one, and at worst 35% too low, but no tested crystal had 4f in the core."}, "notes": ["The indices and the reflectance, at normal incidence, hold well below the gap and above the vibrations, and the polarisability is by Clausius and Mossotti's relation. A single permittivity is a mean over directions, and the single index and the reflectance follow from the mean electronic permittivity. The principal indices are listed lowest first, and the birefringence is their spread.", "Tensors have x along a and y in the plane of a and b, and a Born tensor is that of the atom at its site's listed position, with a row for each direction of the field. An element's sites are numbered in the structure's order.", "The structure's stability wasn't tested in HSE06.", "The remaining notes are on the crystal's structure and ground state.", "Ho is calculated as trivalent, with its 4f electrons held in the core, so their moment and levels are left out. Its PAW file is pslibrary's, regenerated with an added f projector that was set by agreement with VASP.", "r²SCAN puts Cu's and Ag's filled d levels too high, so such a compound's gap is typically 0.6 to 1.1 eV too narrow, and can close."], "caution": "Some of these results are doubtful; see the notes after them.", "structure": {"cell": {"a": 9.817, "c": 5.685}, "sites": [["Ho", "6c", 0.1303, 0.3576, 0], ["Cu", "2a", 0, 0, 0.4515], ["Si", "2b", "1/3", "2/3", 0.5892], ["S", "2b", "1/3", "2/3", 0.2197], ["S", "6c", 0.0958, 0.2579, 0.4687], ["S", "6c", 0.1058, 0.5824, 0.7388]], "relaxed_in": "r²SCAN", "starting_structure": "a calculated one from the Materials Project"}, "values": {"electronic_permittivity": 6.53, "refractive_index": 2.56, "principal_refractive_indices": [2.524, 2.57, 2.57], "birefringence": 0.046, "reflectance_below_the_gap": 0.191, "electronic_polarisability_Å3_per_formula_unit": 36.7, "electronic_permittivity_tensor": [[6.61, 0, 0], [0, 6.61, 0], [0, 0, 6.37]], "born_charges_e": [{"site": "Ho", "mean": 3.98, "tensor": [[3.41, -0.16, -0.31], [-0.06, 4.76, -0.48], [-0.21, -0.09, 3.76]]}, {"site": "Cu", "mean": 0.33, "tensor": [[0.25, -0.02, 0], [0.02, 0.25, 0], [0, 0, 0.51]]}, {"site": "Si", "mean": 2.93, "tensor": [[2.74, 0.19, 0], [-0.19, 2.74, 0], [0, 0, 3.3]]}, {"site": "S1", "mean": -2.11, "tensor": [[-1.87, -0.06, 0], [0.06, -1.87, 0], [0, 0, -2.58]]}, {"site": "S2", "mean": -2.28, "tensor": [[-2.73, -0.14, -0.08], [-0.25, -1.59, 0.16], [0.01, 0.15, -2.5]]}, {"site": "S3", "mean": -2.09, "tensor": [[-2.49, 0.15, -0.02], [0.23, -2.11, 0.19], [-0.15, 0.15, -1.66]]}]}, "ground_state": {"method": "r²SCAN", "program": "our DFT code", "energy_above_hull_meV_per_atom": 0, "magnetic_order_without_4f_moments": "none"}, "notes_on_the_results": {"notes": ["The field's k-mesh was a little too coarse. So HSE06's response is corrected by two thirds of the change that r²SCAN shows from that mesh to a converged one, since HSE06's electronic permittivity changed by about that share in our tests. Uncorrected, the mean electronic permittivity is 6.42."]}, "run_times": {"this_property": ["Our DFT code, HSE06 single point (24 atoms, 12 k-points): 57 s on 16 vCPUs (AMD EPYC).", "Our DFT code, HSE06 DFPT permittivity and Born charges with their ground state (24 atoms, 12 k-points): 12 min on 32 vCPUs (AMD EPYC).", "Our DFT code, r²SCAN DFPT permittivity and Born charges with their ground state, 2 runs (24 atoms): 82 s (12 k-points) and 6.9 min (45 k-points, 288-point k-mesh for the field's response in a reduced basis) on 16 vCPUs (AMD EPYC).", "Together these used 8.7 vCPU-hours."]}}